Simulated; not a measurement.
{"formula": "K3Ga3As4", "space_group": "Pnna", "property": "orbital make-up of the electronic states", "method": {"name": "r²SCAN+rVV10, with Löwdin's projections of the states", "program": "our DFT code", "known_error": "In our tests on 61 crystals, our DFT code and VASP agreed within 0.05 eV on a centre and 1 point on a share nine times in ten, but another choice of orbitals often changes a share by 10 to 60% of itself, and typically moves a centre by 0.1 eV, or by 0.3 for an early metal's d and 0.7 for a metal's p."}, "notes": ["Our DFT code projects the states on free atoms' orbitals, made orthogonal by Löwdin's method, and our own script averages over energy, so counts and shares are approximate.", "A shell's centre is the mean energy of the middle 80% of its filled states, over all its element's atoms, and its marks are the means around their 10% and 90% points. Its count includes its share of the bonds, so a formally empty shell has one too.", "Energies are from the valence-band top, and states are counted down to −17 eV. A shell may have gaps between its marks, so its centre is a mean and needn't be a level. Weight in a distant band can pull a mark far out, and the centre too.", "The shares of the highest filled and the lowest empty state are means over any states that are degenerate with them. Those within 0.3 eV can differ, since a flatter band nearby can outweigh that state.", "The rest of the states lies in shells that aren't named, such as most elements' outer s, or in no orbital, as between the atoms. At the lowest empty state it is so large that the named shells are a poor description. Most metals' empty p shells aren't projected on, so their neighbours' counts and shares take in part of that weight.", "The remaining notes are on the crystal's structure and ground state.", "The gap in r²SCAN+rVV10 is typically 20 to 30% too narrow, by our tests."], "values": {"filled_shells": {"K 3p": {"electrons_per_atom": 6.0, "centre_eV": -14.43, "lower_mark_eV": -14.6, "upper_mark_eV": -14.2}, "Ga 4s": {"electrons_per_atom": 1.1, "centre_eV": -6.4, "lower_mark_eV": -11.5, "upper_mark_eV": -3.4}, "Ga 4p": {"electrons_per_atom": 1.9, "centre_eV": null, "lower_mark_eV": null, "upper_mark_eV": -1.0}, "As 4s": {"electrons_per_atom": 1.6, "centre_eV": -9.94, "lower_mark_eV": -11.8, "upper_mark_eV": -5.1}, "As 4p": {"electrons_per_atom": 4.0, "centre_eV": -1.97, "lower_mark_eV": -5.4, "upper_mark_eV": -0.5}}, "shares_within_0.3_eV_of_the_valence_band_top_percent": {"As 4p": 89, "Ga 4p": 7, "the rest": 3}, "shares_within_0.3_eV_of_the_conduction_band_bottom_percent": {"As 4s": 21, "As 4p": 20, "Ga 4s": 17, "Ga 4p": 4, "the rest": 37}, "shares_of_the_highest_filled_state_percent": {"As 4p": 87, "Ga 4p": 11, "the rest": 2}, "shares_of_the_lowest_empty_state_percent": {"As 4s": 32, "Ga 4s": 12, "As 4p": 10, "Ga 4p": 2, "the rest": 44}}, "structure": {"cell": {"a": 6.614, "b": 14.84, "c": 10.632}, "sites": [["K", "4c", 0.25, 0, 0.079], ["K", "8e", 0.0636, 0.0936, 0.62], ["Ga", "4d", 0.3113, 0.25, 0.25], ["Ga", "8e", 0.0952, 0.7165, 0.611], ["As", "8e", 0.0439, 0.136, 0.3065], ["As", "8e", 0.0439, 0.1756, 0.905]], "relaxed_in": "r²SCAN+rVV10", "starting_structure": "a measured one from the Crystallography Open Database"}, "ground_state": {"method": "r²SCAN+rVV10", "program": "our DFT code", "energy_above_hull_meV_per_atom": 0, "magnetic_order": "none"}, "notes_on_the_results": {"notes": ["Part of Ga 4p lies far down, among the s bands, which pull its lower mark down to −10.8 eV, and can pull its centre too, which comes out at −4.37 eV, so neither is given as a value.", "The highest energy at which K 3p holds most of the states is −14.13 eV, and the next band begins 2.00 eV above that."]}, "run_times": {"this_property": ["Our DFT code, r²SCAN+rVV10 single point with density of states (40 atoms, 36 k-points, 216-point k-mesh for the density of states): 4.8 min on 16 vCPUs (Intel Xeon)."]}}